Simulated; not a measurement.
{"formula": "Ca7H12Cl2", "space_group": "P-6", "property": "piezoelectric response", "method": {"name": "r²SCAN, from the Berry phases and stresses of strained cells, the Born charges and the vibrations at Γ, at 0 K", "program": "dft", "known_error": "In our tests of r²SCAN on three crystals like wurtzite, d₃₃ was 2 to 20% from the measured one, and a soft crystal's coefficients, or those whose electrons' and atoms' parts largely cancel, can be much further off."}, "notes": ["The H nuclei's zero-point motion is left out, and can change the response greatly where a hydrogen bond is short or a group of atoms turns easily.", "The coefficients are the independent ones of one domain, in Voigt's notation, with x along a and y in the plane of a and b. e is for a held strain, and d for a free crystal. Both change sign in the inverted crystal.", "The remaining notes are on the crystal's structure and ground state.", "The gap in r²SCAN is typically 20 to 30% too narrow, by our tests."], "structure": {"cell": {"a": 9.296, "c": 3.664}, "sites": [["Ca", "1a", 0, 0, 0], ["Ca", "3j", 0.4112, 0.1054, 0], ["Ca", "3k", 0.1149, 0.7181, 0.5], ["H", "3j", 0.1174, 0.2752, 0], ["H", "3j", 0.4232, 0.3647, 0], ["H", "3k", 0.0476, 0.4386, 0.5], ["H", "3k", 0.2152, 0.1144, 0.5], ["Cl", "1c", "1/3", "2/3", 0], ["Cl", "1f", "2/3", "1/3", 0.5]], "relaxed_in": "r²SCAN", "starting_structure": "a calculated one from the Materials Project"}, "values": {"largest_longitudinal_e_C_per_m2": 0.18, "largest_longitudinal_d_pC_per_N": 2.5, "largest_shear_d_pC_per_N": 5.0, "size_of_hydrostatic_d_pC_per_N": 0.0, "largest_longitudinal_g_mV_m_per_N": 26.9, "largest_thickness_coupling_k2_percent": 0.4, "largest_shear_thickness_coupling_k2_percent": 0.9, "largest_clamped_film_e31f_C_per_m2": 0.22, "largest_harvesting_figure_GPa": 0.54, "e_C_per_m2": {"e11": 0.14, "e22": 0.1}, "d_pC_per_N": {"d11": 2.0, "d22": 1.4}, "elastic_constants_GPa": {"C11": 96.3, "C12": 25.3, "C13": 24.0, "C33": 104, "C44": 38.2}}, "ground_state": {"method": "r²SCAN", "program": "dft", "energy_above_hull_meV_per_atom": 0, "magnetic_order": "none"}, "notes_on_the_results": {"notes": ["The longitudinal e is largest in size along (x, y, z) = (0.66, 0.75, 0.00), at −0.18 C/m². Of that, 0.00 comes from the electrons with the atoms held, and −0.18 from the atoms' shifts, to which the vibration at 591 cm⁻¹ (98% H, by kinetic energy) gives −0.09.", "A plate's most nearly longitudinal thickness vibration has a coupling k² of up to 0.4%, with the plate's normal along (x, y, z) = (0.66, 0.75, 0.00). Along it, the static permittivity with the cell held is 10.3, and the stiffness against stretching is 96 GPa. A shear thickness vibration's k² is up to 0.9%, with the normal along (x, y, z) = (0.20, 0.98, 0.00). Its motion is along (x, y, z) = (0.98, −0.20, 0.00), with an e of 0.18 C/m² in size and a stiffness at zero field of 35.5 GPa. The static permittivity along that normal is 10.3.", "In a film that its substrate holds in the plane, the transverse coefficient e₃₁,f, which is the charge on its faces for a stretch in the plane, is up to 0.22 C/m² in size, with the film's normal along (x, y, z) = (0.66, 0.75, 0.00). With that normal, e₃₁,f is +0.22 C/m² for a stretch along (x, y, z) = (0.75, −0.66, 0.00), against +0.04 for one across that. Of the +0.22, 0.00 comes from the electrons with the atoms held, and +0.22 from the atoms' shifts, to which the vibration at 591 cm⁻¹ (98% H, by kinetic energy) gives +0.12. The harvesting figure e₃₁,f²/ε is up to 0.54 GPa, with the normal along (x, y, z) = (0.66, 0.75, 0.00), where the film's relative permittivity is 10.3.", "In size, the largest longitudinal d is 2.5 pC/N, along (x, y, z) = (0.66, 0.75, 0.00). The largest voltage coefficient g of a plate with electrodes on its faces, which is d over the free crystal's permittivity, both along its normal, is 26.9 mV m/N, along (x, y, z) = (0.66, 0.75, 0.00). The largest shear coefficient of any cut is 5.0 pC/N in size, with the field along (x, y, z) = (0.20, 0.98, 0.00), and the shear in a plane that contains the field. The crystal isn't polar, so an equal pressure on all sides gives no polarisation."]}, "run_times": {"this_property": ["r²SCAN DFPT Γ-point phonons, permittivity and Born charges with their ground state (21 atoms, 63 k-points, further k-points of its own for the field's response): 29 s on 16 vCPUs (AMD EPYC).", "r²SCAN single point with Berry-phase polarisation, 3 runs (21 atoms, 63 k-points): 9 to 10 s each on 4 vCPUs (AMD EPYC), summing to 29 s.", "r²SCAN single point with Berry-phase polarisation, 2 runs (21 atoms, 63 k-points): 6 to 8 s each on 16 vCPUs (AMD EPYC).", "Together these used 13 vCPU-minutes."]}}